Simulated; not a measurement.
{"formula": "Sr3Sc2Bi4", "space_group": "C2/m", "property": "electric field gradients and quadrupole couplings", "method": {"name": "r²SCAN+rVV10", "program": "dft", "known_error": "In our tests on 74 crystals, 83 quadrupole couplings of various elements lay typically 10% from the measured ones, and within 25% four times in five, though small ones can be far off."}, "notes": ["The gradients are for atoms at rest. Vzz is the tensor's principal value of largest size. A coupling is the size of eQVzz/h, for the isotope's tabulated quadrupole moment Q (Stone, IAEA, INDC(NDS)-0833, 2021, and for Bi arXiv:2503.19488). A site's number counts its element's sites in the structure's order. The gradients are calculated with harder PAW data than usual, which can change the gradients at elements other than Bi by about a tenth.", "Spin–orbit coupling is left out, which can move the gradients at and beside Bi. In our tests it moved some heavy elements' by next to nothing, and Bi's in Bi₂Se₃ by over half."], "caution": "Some of these results are doubtful; see the notes after them.", "structure": {"cell": {"a": 17.237, "b": 4.727, "c": 8.183, "beta": 110.68}, "sites": [["Sr", "2a", 0, 0, 0], ["Sr", "4i", 0.1258, 0, 0.5505], ["Sc", "4i", 0.3286, 0, 0.01], ["Bi", "4i", 0.2191, 0, 0.222], ["Bi", "4i", 0.4893, 0, 0.277]], "relaxed_in": "r²SCAN+rVV10", "starting_structure": "a calculated one from the Alexandria database"}, "values": {"sites": {"Sr1": {"Vzz_1e21_V_per_m2": 4.59, "asymmetry": 0.72, "isotope": "87Sr", "quadrupole_coupling_size_MHz": 33.9, "highest_NQR_line_MHz": 5.4}, "Sr2": {"Vzz_1e21_V_per_m2": 1.55, "asymmetry": 0.03, "isotope": "87Sr", "quadrupole_coupling_size_MHz": 11.5, "highest_NQR_line_MHz": 1.91}, "Sc": {"Vzz_1e21_V_per_m2": -2.23, "asymmetry": 0.26, "isotope": "45Sc", "quadrupole_coupling_size_MHz": 11.8, "highest_NQR_line_MHz": 2.52}, "Bi1": {"Vzz_1e21_V_per_m2": 9.75, "asymmetry": 0.56, "Vzz_axis": "at 57° to its shortest bond (to Sc)", "isotope": "209Bi", "quadrupole_coupling_size_MHz": 99.5, "highest_NQR_line_MHz": 16.2}, "Bi2": {"Vzz_1e21_V_per_m2": 35.7, "asymmetry": 0.38, "Vzz_axis": "at 80° to its shortest bond (to Sc)", "isotope": "209Bi", "quadrupole_coupling_size_MHz": 365, "highest_NQR_line_MHz": 60.0}}}, "ground_state": {"method": "r²SCAN+rVV10", "program": "dft", "energy_above_hull_meV_per_atom": 83, "magnetic_order": "none"}, "notes_on_the_results": {"notes": ["By Löwdin's projections, Bi1's p orbital along the axis of Vzz holds 1.35 electrons, and the two across it 1.37 each on average; Bi2's p orbital along the axis of Vzz holds 1.20 electrons, and the two across it 1.35 each on average. These counts move charge from anions to cations, so they compare only between sites with like neighbours, and to about 0.03 electron. In our tests an imbalance of under 0.2 electron followed the gradient poorly.", "At Sr1, Sr2 and Sc, a coarser mesh of k-points may change the gradient by up to a quarter, or by 0.04 × 10²¹ V/m² where it is small."]}, "run_times": {"this_property": ["r²SCAN+rVV10 single point with electric field gradients, 2 runs (9 atoms, 800 eV cutoff): 44 s (648 k-points) and 56 s (1,280 k-points) on 16 vCPUs (AMD EPYC).", "r²SCAN+rVV10 single point (9 atoms, 324 k-points, spin-polarised): 83 s on 16 vCPUs (AMD EPYC).", "Together these used 49 vCPU-minutes."]}}